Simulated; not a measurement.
{"formula": "FeSi", "space_group": "P2_13", "property": "the elastic constants, and the bulk, shear and Young's moduli", "method": {"name": "small strains, starting from the crystal as relaxed in BLYP", "program": "our DFT code", "run_in": "BLYP", "as_run": ["Our DFT code strained the relaxed crystal, in BLYP."], "in_general": "The cell is strained slightly along each independent direction, its atoms are relaxed, and the elastic constants are read from the stresses, in the ground state's own method and magnetic order. The moduli are Hill's means for a dense polycrystal at 0 K. They say how a perfect crystal gives at first, and nothing of when it yields or breaks. Our DFT code, VASP or ABINIT gives the forces and stresses, and our own scripts fit the constants to them. Outside our DFT code they also relax the atoms, and they correct VASP's stress for its cutoff."}, "notes": ["Our DFT code strained the relaxed crystal, in BLYP."], "values": {"bulk_modulus_in_GPa": 173, "shear_modulus_in_GPa": 112, "Young's_modulus_in_GPa": 276}, "structure": {"cell": {"a": 4.52}, "sites": [["Fe", "4a", 0.1191, 0.1191, 0.1191], ["Si", "4a", 0.4118, 0.4118, 0.4118]], "relaxed_in": "BLYP", "starting_structure": "a calculated one from the Materials Project"}, "notes_on_the_results": {"notes": ["Elastic constants in GPa (atoms relaxed under strains of about 1%): C₁₁ = 287, C₁₂ = 116, C₄₄ = 134.", "A polycrystal, by Hill's mean: bulk modulus 173 GPa, shear modulus 112 GPa, Young's modulus 276 GPa, Poisson's ratio 0.23."]}, "run_times": {"this_calculation": ["Our DFT code, BLYP relaxation in a fixed cell for the elastic constants, 2 runs (8 atoms, 15×15×15 k-mesh, 4 steps): 2.0 to 3.5 min each on 16 vCPUs (Intel Xeon)."]}}